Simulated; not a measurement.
{"formula": "SrLa2Zn2Ga2", "space_group": "R-3m", "property": "electric field gradients and quadrupole couplings", "method": {"name": "r²SCAN", "program": "dft", "known_error": "In our tests on 74 crystals, 83 quadrupole couplings of various elements lay typically 10% from the measured ones, and within 25% four times in five, though small ones can be far off."}, "notes": ["The gradients are for atoms at rest. Vzz is the tensor's principal value of largest size. A coupling is the size of eQVzz/h, for the isotope's tabulated quadrupole moment Q (Stone, IAEA, INDC(NDS)-0833, 2021)."], "caution": "Some of these results are doubtful; see the notes after them.", "structure": {"cell": {"a": 4.513, "c": 29.617}, "sites": [["Sr", "3a", 0, 0, 0], ["La", "6c", 0, 0, 0.1372], ["Zn", "6c", 0, 0, 0.4124], ["Ga", "6c", 0, 0, 0.2561]], "relaxed_in": "r²SCAN", "starting_structure": "a calculated one from the Alexandria database"}, "values": {"sites": {"Sr": {"Vzz_1e21_V_per_m2": -2.34, "asymmetry": 0.0, "isotope": "87Sr", "quadrupole_coupling_size_MHz": 17.3, "highest_NQR_line_MHz": 2.88}, "La": {"Vzz_1e21_V_per_m2": 2.54, "asymmetry": 0.0, "isotope": "139La", "quadrupole_coupling_size_MHz": 12.6, "highest_NQR_line_MHz": 2.71}, "Zn": {"Vzz_1e21_V_per_m2": 5.98, "asymmetry": 0.0, "isotope": "67Zn", "quadrupole_coupling_size_MHz": 17.7, "highest_NQR_line_MHz": 5.3}, "Ga": {"Vzz_1e21_V_per_m2": -0.39, "asymmetry": 0.0, "Vzz_axis": "along c", "isotope": "69Ga", "quadrupole_coupling_size_MHz": 1.61, "highest_NQR_line_MHz": 0.804}}}, "ground_state": {"method": "r²SCAN", "program": "dft", "energy_above_hull_meV_per_atom": 71, "magnetic_order": "none"}, "notes_on_the_results": {"notes": ["By Löwdin's projections, Ga's p orbital along the axis of Vzz holds 0.96 electrons, and the two across it 0.96 each on average. These counts move charge from anions to cations, so they compare only between sites with like neighbours, and to about 0.03 electron. In our tests an imbalance of under 0.2 electron followed the gradient poorly.", "At Sr, La and Zn, a coarser mesh of k-points may change the gradient by up to a quarter, or by 0.04 × 10²¹ V/m² where it is small."]}, "run_times": {"this_property": ["r²SCAN single point with electric field gradients, 2 runs (7 atoms): 10 s (1,323 k-points) and 22 s (2,700 k-points) on 16 vCPUs (Intel Xeon).", "r²SCAN single point (7 atoms, 578 k-points): 41 s on 4 vCPUs (Intel Xeon).", "Together these used 11 vCPU-minutes."]}}